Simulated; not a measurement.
{"formula": "Ni2SiO4", "space_group": "Pnma", "property": "surface energy and band edges", "of": {"face": "(1 1 0)", "termination": "half a plane of Ni, with 2 O at 0.99 Å, SiO at 1.76 Å, O at 1.88 Å, Ni at 2.44 Å, half a plane of Ni at 2.56 Å and Ni at 2.68 Å beneath it as cut"}, "method": {"name": "r²SCAN+U (U = 2.4 eV on Ni) on a slab, with HSE06 for the band edges that are marked so", "program": "dft", "known_error": "Magnets with a gap are untested, and on ten faces of other crystals ionisation energies were on average 0.8 eV too low in r²SCAN and 0.4 eV off in HSE06, and up to 1.7 and 1.1 too low. No slab in those tests had a U."}, "notes": ["The slab was started in the crystal's magnetic order, and no other was tried at the face.", "The band edges are the crystal's own, and leave out the face's states in the gap.", "The moments are sizes, for each element's outermost atoms, however deep those lie. Each is within a sphere whose radius is about 0.4 of its atom's shortest bond, so a change in that bond at the face changes the value by that alone.", "The cut isn't flat, but goes round some atoms.", "The cut breaks 21.6 Ni–O (2.04 to 2.11 Å) bonds per nm², for the two new faces together.", "With a U, the d or f electrons at a face may have several states, and no other was sought.", "The slab is bare and stoichiometric. A learned potential (PET-OMat) chose its cut and starting positions, from which r²SCAN+U relaxed it, with its middle held. A reconstruction may have been missed.", "The remaining notes are on the crystal's structure and ground state.", "In our tests on oxides of divalent Mn or Ni, the gap in r²SCAN with a U was mostly too narrow, by up to 1.8 eV.", "r²SCAN+U can choose the wrong magnetic order, or give one to a crystal that really has none."], "values": {"surface_energy_J_per_m2": 1.65, "ionisation_energy_eV": 4.61, "electron_affinity_eV": 0.73, "ionisation_energy_hse06_eV": 5.17, "electron_affinity_hse06_eV": 0.05, "gap_at_face_eV": 1.33, "filled_surface_states_above_valence_top_eV": 0.17, "empty_surface_states_below_conduction_bottom_eV": 2.38, "tensile_surface_stress_averaged_over_directions_N_per_m": -0.7, "outer_atoms_move_out_from_slab_middle_A": {"Ni": -0.19}, "moment_within_spheres_of_topmost_atoms_μB": {"Ni": 1.52}, "their_moment_within_spheres_in_the_crystal_μB": {"Ni": 1.7}}, "structure": {"cell": {"a": 10.14, "b": 5.92, "c": 4.735}, "sites": [["Ni", "4a", 0, 0, 0], ["Ni", "4c", 0.2268, 0.25, 0.4928], ["Si", "4c", 0.4058, 0.25, 0.9267], ["O", "4c", 0.055, 0.25, 0.7171], ["O", "4c", 0.4065, 0.25, 0.2682], ["O", "8d", 0.163, 0.5301, 0.2744]], "relaxed_in": "r²SCAN+U (U = 2.4 eV on Ni)", "starting_structure": "a measured one from the Crystallography Open Database", "slab": {"atoms": 168, "thickness_A": 15.3, "surface_cell": {"a": 9.47, "b": 11.74, "gamma": 90.0}}}, "ground_state": {"method": "r²SCAN+U", "program": "dft", "energy_above_hull_meV_per_atom": 0, "magnetic_order": "antiferromagnetic"}, "run_times": {"this_property": ["The learned potential PET-OMat, first guess at the structure, which DFT may not use (56 atoms): 25 s on 4 vCPUs (AMD EPYC).", "The learned potential PET-OMat, screening and relaxations of candidate slabs, 6 runs: from 8 s (at most 96 atoms) to 9.9 min (at most 200 atoms, 9 faces) on 16 vCPUs, summing to 19 min.", "r²SCAN+U relaxation in a fixed cell (112 atoms, 6 k-points, spin-polarised, cell with vacuum, 4 steps): 8 s on one H100 GPU.", "r²SCAN+U relaxation in a fixed cell, 5 runs (spin-polarised, cell with vacuum): from 2.6 min (112 atoms, 4 k-points, 5 steps) to 6.0 min (168 atoms, 4 k-points, 6 steps) on 16 vCPUs (AMD EPYC), summing to 20 min.", "r²SCAN+U single point, 11 runs (spin-polarised): from 33 s (56 atoms, 30 k-points) to 7.2 min (168 atoms, 12 k-points, cell with vacuum) on 16 vCPUs, summing to 34 min.", "r²SCAN+U single point (56 atoms, 36 k-points, spin-polarised): 7.2 min on 4 vCPUs (AMD EPYC 7R43).", "r²SCAN+U single point with band energies, 5 runs (spin-polarised): from 16 s (56 atoms, 8 k-points, bands at 1 k-point) to 13 min (168 atoms, 6 k-points, bands at 14 k-points, cell with vacuum) on 16 vCPUs (AMD EPYC), summing to 39 min.", "HSE06 single point with band energies (56 atoms, 8 k-points, bands at 3 k-points, spin-polarised): 2.2 min on 32 vCPUs (AMD EPYC).", "HSE06 single point, unfinished (112 atoms, 6 k-points, spin-polarised, cell with vacuum): 16 h on 32 vCPUs (AMD EPYC).", "HSE06 single point, with its SCF unconverged (112 atoms, 4 k-points, spin-polarised, cell with vacuum): 67 min on 32 vCPUs (Intel Xeon).", "HSE06 single point, 2 runs (112 atoms, 4 k-points, spin-polarised, cell with vacuum): 5.4 to 7.7 h each on 32 vCPUs (Intel Xeon).", "Together these used 988 vCPU-hours and 8 s of an H100.", "These runs were for 3 cuts of its faces together."]}}